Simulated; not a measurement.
{"formula": "Rb2Se2O7", "space_group": "C2/c", "property": "vacancy", "of": {"defect": "O vacancy", "site": ["O", "8f", 0.1729, 0.4837, 0.9343], "charge": 0}, "method": {"name": "r²SCAN supercell, relaxed in a fixed cell", "program": "dft", "known_error": "In 25 pure metals the vacancy's energy was 0.3 eV from the measured one on average and up to 1.1 eV off, and O's in twelve oxides 0.8 eV and up to 1.9; no alloy or metallic compound was checked, and of magnetic compounds only two oxides, whose O vacancies were 0.3 and 0.9 eV too high."}, "notes": ["It is in a supercell of 66 atoms that repeats every 10.6 Å.", "In the compound the chemical potential of O is at most its element's, and wherever it is lower, the vacancy costs less by as much.", "Only the neutral defect was calculated, though in a crystal with a gap a charged one may cost less.", "An element's sites are numbered in the order in which the structure lists them.", "The remaining notes are on the crystal's structure and ground state.", "The gap in r²SCAN is typically 20 to 30% too narrow, by our tests."], "caution": "The crystal's structure or ground state is in some doubt; see the notes after the results.", "values": {"formation_energy_with_its_atom_put_in_its_element_eV": 0.6, "the_same_with_no_atom_moved_eV": 0.93, "element_as": "O₂ molecules", "change_of_net_moment_muB": 0.0}, "structure": {"cell": {"a": 13.161, "b": 7.807, "c": 7.807, "beta": 94.01}, "sites": [["Rb", "8f", 0.1453, 0.1457, 0.3601], ["Se", "8f", 0.1046, 0.3232, 0.8645], ["O", "4e", 0, 0.5656, 0.25], ["O", "8f", 0.0561, 0.2066, 0.0101], ["O", "8f", 0.1574, 0.2062, 0.7239], ["O", "8f", 0.1729, 0.4837, 0.9343]], "relaxed_in": "r²SCAN", "starting_structure": "a calculated one from the Materials Project"}, "ground_state": {"method": "r²SCAN", "program": "dft", "energy_above_hull_meV_per_atom": 0, "magnetic_order": "none"}, "notes_on_the_results": {"notes": ["Of the sites that DFT relaxed, the cheapest is O4.", "Relaxing moves the nearest atom, Se, by 0.15 Å inwards.", "The crystal's gap in r²SCAN is 4.07 eV, and the vacancy leaves 4.0 electrons in it, about 0.4 eV above the valence band. Further filled levels lie up to about 0.3 eV above the valence band.", "A learned potential (PET-OMat) gave DFT its first guesses, and found no other low minimum by pushing the atoms around this vacancy. Also relaxed: O2, 0.08 eV higher (its largest move is O's 0.33 Å and its highest filled level lies about 0.5 eV above the valence band); O3, 0.10 eV higher (its largest move is O's 0.38 Å and its highest filled level lies about 0.6 eV above the valence band). A further site was relaxed only with that potential, which puts O1 higher, though it can misrank them.", "The remaining notes are on the crystal's structure and ground state.", "Learned potentials relaxed some other structures of this formula and put them higher, and DFT didn't calculate them, so one may still be lower."]}, "run_times": {"this_property": ["The learned potential PET-OMat, relaxations of a supercell with a vacancy (65 atoms, 4 defect positions): 4.2 min on 16 vCPUs (AMD EPYC).", "r²SCAN relaxation in a fixed cell, 6 runs (8 k-points): from 39 s (65 atoms, 7 steps) to 57 s (65 atoms, 10 steps) on 16 vCPUs (AMD EPYC), summing to 4.5 min.", "r²SCAN single point, 17 runs: from 17 s (65 atoms, 8 k-points) to 46 s (65 atoms, 8 k-points, spin-polarised) on 16 vCPUs (AMD EPYC), summing to 8.9 min.", "r²SCAN single point, 2 runs (22 atoms): 16 s (24 k-points) and 34 s (36 k-points) on 4 vCPUs (AMD EPYC).", "Together these used 4.7 vCPU-hours.", "Its runs, timed or not, include those on the perfect crystal, but not any shared ones behind its element's energy."]}}